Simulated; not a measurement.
{"property": "hyperfine couplings of a paramagnetic defect, as ESR and ENDOR would see them", "host": "rutile TiO₂", "formula": "TiO2", "defect": "Re on a site of Ti", "symbol": "Re_Ti", "charge": 2, "spin_S": "1/2", "method": "Every coupling is calculated by DFT, and not measured, in the plane-wave PAW program VASP 6.6.1 (a patched build), with the tensors as in Szász, Hornos, Marsman and Gali (Phys. Rev. B 88, 075202). Each is under its method's name: the screened hybrid HSE06; DD-PBE0, an unscreened hybrid with a share of 1/ε∞ = 0.143 of exact exchange (with ε∞ from r²SCAN in our DFT code); the meta-GGA r²SCAN; or the GGA PBEsol. With less exact exchange a trapped carrier tends to spread further. The cell has 144 sites, on r²SCAN's lattice from our DFT code, with the Γ point alone, a cutoff of 400 eV and the PAW files O, Re_pv and Ti_sv. The starting structure and the spin came from an earlier search over sites, shapes and spins, in r²SCAN and HSE06 in our DFT code. HSE06 relaxed it at that spin, aiming at forces under 0.05 eV/Å. Each method was then made self-consistent at that one structure and spin, from HSE06's orbitals. The contact term includes VASP's perturbative term for the core's polarisation at O, Re and Ti, which VASP finds with a GGA's potential in every method. No quadrupole coupling is given for Re, as the field gradient there depends too much on the PAW file or on spin–orbit coupling. The calculation is scalar-relativistic, with no spin–orbit coupling, and so has no g shift and no orbital term. It has no vibrations either. Nuclear spins, moments and abundances are from EasySpin's table, after Stone (IAEA INDC(NDS)-0658 and 0650).", "lab_check": "For transition-metal guests' own nuclei, the method missed its check against 28 measured couplings: HSE06's median error in a coupling's size was 39%, with 8 within 30%. DD-PBE0's was 39%, r²SCAN's 51% and PBEsol's 48%. Even the 16 d³ and d⁵ ions of V to Fe, which have little orbital moment, were all too small in size in HSE06, by 30 to 57%. The 5 d⁷ and d⁸ ions of Co, Ni and Cu, whose orbital term is left out, were all too large, by 15 to 216%. For nuclei other than transition-metal guests' own, the method passed its check against 73 measured couplings of 45 centres: HSE06's median error in a coupling's size was 7%, with 65 within 30%. DD-PBE0's was 7%, r²SCAN's 10% and PBEsol's 19%. HSE06's median error in 16 measured quadrupole couplings' sizes was 8%, and 58 of 71 centres had the point group of their source's model. Signs weren't checked, and many of the measured values were read from abstracts or from others' tables. Another 8 measured centres have no finished calculation.", "known_error": "In tests in HSE06 on a few centres, the largest coupling of the atom with the most spin changed by up to 7% in a cell twice as large (5 centres, in SiC, AlN, Si₃N₄ and HfO₂), by up to 3% with a higher cutoff and finer grids (9 centres), and by under 1% when relaxed further (10). In the first two of those tests, weaker couplings changed by up to 11% and 6%. All of those were at the Γ point. For five more centres in smaller cells of InGaZnO₄, In₂O₃ and ZnO, three of them at a mean-value point, the higher cutoff and finer grids changed none by over 4%. In narrower gaps the spin reaches further, and the errors are larger: for Se⁺ in Si, in PBEsol, 512 sites on a mesh changed the nearest Si's coupling by about 20%, and a weaker one by over a factor of two. Each PAW file was tested on a few small radicals or free ions, against all-electron X2C in PySCF in the same functional, with the coupling's operator by our own code. Each isotope below has VASP's error in a for the worst test with s-like spin, and for the worst with pure p or d spin, whose a comes from polarisation alone, where there was such a test. Those errors are percentages of the all-electron HSE06 value, and a positive one lies on the side away from zero. With p or d spin, much of r²SCAN's and PBEsol's difference from HSE06 in a is this error in the core's treatment, so b and the atoms' spins compare the functionals more fairly. The field gradients weren't tested in that way. Quadrupole couplings of B, Zn, Ga, Ge and In may be somewhat off. Searching 47 defects again, with three times the random moves, found a state that was over 0.1 eV lower at 5 of their 154 stable charges (3%), all in oxides.", "definitions": "Couplings are for H = S·A·I, with the state's whole spin S, and include the sign of the isotope's magnetic moment. The isotropic part a is the contact term. The axial part b is half of the dipolar principal value of largest size, so an axial tensor has a + 2b along its axis and a − b across it. At g = 2, 28.0 MHz splits a line by 1 mT. Vzz is the electric field gradient's principal value of largest size, and η is |Vxx − Vyy|/|Vzz|. In the methods other than HSE06, b and Vzz are from the principal values whose axes lie nearest to HSE06's. An atom's spin is the net spin, in electrons, of all the space that is nearer to it than to any other atom, so a vacancy's is shared among its neighbours. The parts by angular momentum are those within its PAW sphere, which misses much of a diffuse orbital and can take in some of a neighbour's. Places are in Å from the defect's middle. They and the axes are in the Cartesian frame of the primitive cell below. A small v is a vacancy.", "notes": ["In DD-PBE0 the electrons didn't converge, or VASP stopped with an error, so no values are given there.", "Spin lies in the d shell of Re. Except in high-spin d⁵ and octahedral d³, the missing orbital term can change its couplings by up to a factor of three, or even their sign.", "No a is given for Re. ", "Re's b may be too large, through its PAW file."], "structure_in_HSE06": {"in_words": "One Re lies on a 6-fold site of Ti, with 6 O at 1.86 to 1.94 Å.", "atoms_as_element_x_y_z_spin": ["Re 0.00 0.00 0.00 0.74", "O -1.32 -1.32 0.00 -0.02", "O 1.33 1.33 0.00 -0.02", "O -0.89 0.89 -1.46 0.06", "O 0.90 -0.89 -1.46 0.06", "O -0.89 0.89 1.47 0.06", "O 0.90 -0.89 1.47 0.06"]}, "spin_on_all_atoms_by_element": {"HSE06": {"O": 0.19, "Re": 0.74, "Ti": 0.07}, "r²SCAN": {"O": 0.19, "Re": 0.71, "Ti": 0.1}, "PBEsol": {"O": 0.22, "Re": 0.62, "Ti": 0.15}}, "isotopes": {"¹⁸⁷Re": {"I": "5/2", "γ/2π_MHz/T": 9.817, "Q_barn": 2.07, "natural_abundance_percent": 62.6, "tests_on_radicals": {"with pure d spin": {"all_electron_a_in_HSE06_MHz": -1908, "VASP's_error_percent": {"HSE06": -3, "r²SCAN": 2, "PBEsol": 18}}}}, "¹⁷O": {"I": "5/2", "γ/2π_MHz/T": -5.774, "Q_barn": -0.0256, "natural_abundance_percent": 0.038, "tests_on_radicals": {"with s-like spin": {"all_electron_a_in_HSE06_MHz": -275, "VASP's_error_percent": {"HSE06": 3, "r²SCAN": 15, "PBEsol": 6}}, "with pure p spin": {"all_electron_a_in_HSE06_MHz": -58.8, "VASP's_error_percent": {"HSE06": 5, "r²SCAN": 69, "PBEsol": 19}}, "VASP's_error_in_b_in_HSE06_percent": 2}}, "⁴⁷Ti": {"I": "5/2", "γ/2π_MHz/T": -2.404, "Q_barn": 0.302, "natural_abundance_percent": 7.44, "tests_on_radicals": {"with pure d spin": {"all_electron_a_in_HSE06_MHz": 54.8, "VASP's_error_percent": {"HSE06": 21, "r²SCAN": -7}}, "with s-like spin": {"all_electron_a_in_HSE06_MHz": -40.1, "VASP's_error_percent": {"HSE06": -18, "r²SCAN": 28, "PBEsol": -20}}, "VASP's_error_in_b_in_HSE06_percent": 6}}}, "about_the_shells": "No symmetry was imposed on the runs. The approximate point group has those of the crystal's operations that keep the nearby atoms within 0.07 Å (0.2 Å in a flexible network, if its bonds match), and the main spins and their couplings within 15%, in HSE06 or on a mesh if one was run. Spins and tensors are averaged over it, since the supercell and its k-point often have less symmetry than the defect. Where they split like nuclei by more than that, the group found is too low. A shell is the nuclei of one element that lie about as far from the defect's middle and whose principal values match within about 5% of the largest, by symmetry or by chance. Its values are their mean, and its place, neighbours and axis are those of one of them. Only the defect's own atoms, those with the most spin and the most strongly coupled are given, and none that lies nearly as close to the defect's image in the next cell. The values are for one frozen structure, whose spin can be gathered on fewer atoms than ESR finds. A real centre that hops or tunnels between like distortions shows their average, and one on another of the host's sites may differ.", "approximate_point_group": "D2h", "shells": [{"nucleus": "¹⁸⁷Re", "count": 1, "role": "the defect's own and the one with the most spin in HSE06", "place_Å": "0.00 0.00 0.00", "neighbours": "6 O at 1.86 to 1.94 Å", "spin_on_each_atom": {"HSE06": 0.744, "r²SCAN": 0.707, "PBEsol": 0.624}, "spin_in_its_sphere_in_HSE06": {"s": 0.009, "p": 0.007, "d": 0.777}, "axial_b_MHz": {"HSE06": -244, "r²SCAN": -214, "PBEsol": -212}, "axis_of_b_in_HSE06": "0.71 0.71 0.00"}, {"nucleus": "¹⁷O", "count": 4, "place_Å": "-0.89 0.89 -1.46", "from_the_nearest_atom_with_the_most_spin_Å": 1.93, "neighbours": "1 Re at 1.93 Å and 2 Ti at 2.02 to 2.04 Å", "spin_on_each_atom": {"HSE06": 0.056, "r²SCAN": 0.057, "PBEsol": 0.06}, "spin_in_its_sphere_in_HSE06": {"p": 0.03}, "isotropic_a_MHz": {"HSE06": -0.65, "r²SCAN": -5.95, "PBEsol": 1.1}, "core's_part_of_a_in_HSE06_MHz": 5.53, "axial_b_MHz": {"HSE06": -10.3, "r²SCAN": -9.59, "PBEsol": -9.33}, "principal_values_in_HSE06_MHz": [-21.2, 11.0, 8.25], "axis_of_b_in_HSE06": "-0.54 0.54 0.65", "quadrupole_coupling_eQVzz/h_MHz": {"HSE06": -2.23, "r²SCAN": -2.02, "PBEsol": -1.73}, "η_in_HSE06": 0.4}, {"nucleus": "⁴⁷Ti", "count": 2, "place_Å": "0.00 0.00 -3.04", "from_the_nearest_atom_with_the_most_spin_Å": 3.04, "neighbours": "6 O at 1.88 to 2.02 Å", "spin_on_each_atom": {"HSE06": 0.008, "r²SCAN": 0.011, "PBEsol": 0.015}, "spin_in_its_sphere_in_HSE06": {"s": 0.003, "p": 0.003, "d": 0.004}, "isotropic_a_MHz": {"HSE06": -11.8, "r²SCAN": -12.9, "PBEsol": -12.4}, "core's_part_of_a_in_HSE06_MHz": 0.23, "axial_b_MHz": {"HSE06": -0.85, "r²SCAN": -0.76, "PBEsol": -0.76}, "principal_values_in_HSE06_MHz": [-13.5, -11.5, -10.3], "axis_of_b_in_HSE06": "0.00 0.00 1.00", "quadrupole_coupling_eQVzz/h_MHz": {"HSE06": -16.2, "r²SCAN": -14.9, "PBEsol": -12.5}, "η_in_HSE06": 0.06}, {"nucleus": "¹⁷O", "count": 2, "place_Å": "1.33 1.33 0.00", "from_the_nearest_atom_with_the_most_spin_Å": 1.87, "neighbours": "1 Re at 1.87 Å and 2 Ti at 2.11 Å", "spin_on_each_atom": {"HSE06": -0.015, "r²SCAN": -0.015, "PBEsol": -0.009}, "spin_in_its_sphere_in_HSE06": {"s": -0.001, "p": -0.02}, "isotropic_a_MHz": {"HSE06": 2.38, "r²SCAN": 1.73, "PBEsol": 1.04}, "core's_part_of_a_in_HSE06_MHz": -3.29, "axial_b_MHz": {"HSE06": 2.01, "r²SCAN": 1.84, "PBEsol": 1.31}, "principal_values_in_HSE06_MHz": [6.4, 1.99, -1.27], "quadrupole_coupling_eQVzz/h_MHz": {"HSE06": -1.37, "r²SCAN": -1.12, "PBEsol": -0.9}, "η_in_HSE06": 0.72}, {"nucleus": "⁴⁷Ti", "count": 4, "place_Å": "-2.34 2.32 -1.48", "from_the_nearest_atom_with_the_most_spin_Å": 3.61, "neighbours": "6 O at 1.93 to 2.04 Å", "spin_on_each_atom": {"HSE06": 0.01, "r²SCAN": 0.014, "PBEsol": 0.018}, "spin_in_its_sphere_in_HSE06": {"s": 0.001, "p": 0.001, "d": 0.009}, "isotropic_a_MHz": {"HSE06": -3.66, "r²SCAN": -4.54, "PBEsol": -4.48}, "core's_part_of_a_in_HSE06_MHz": 0.55, "axial_b_MHz": {"HSE06": -0.48, "r²SCAN": -0.52, "PBEsol": -0.57}, "principal_values_in_HSE06_MHz": [-4.61, -3.2, -3.18], "axis_of_b_in_HSE06": "-0.70 0.70 -0.16", "quadrupole_coupling_eQVzz/h_MHz": {"HSE06": -21.1, "r²SCAN": -20.1, "PBEsol": -18.2}, "η_in_HSE06": 0.63}, {"nucleus": "¹⁷O", "count": 4, "place_Å": "-3.70 3.71 -1.47", "from_the_nearest_atom_with_the_most_spin_Å": 5.44, "neighbours": "3 Ti at 1.94 to 1.95 Å", "spin_on_each_atom": {"HSE06": 0.001, "r²SCAN": 0.001, "PBEsol": 0.001}, "isotropic_a_MHz": {"HSE06": -1.99, "r²SCAN": -2.31, "PBEsol": -2.79}, "core's_part_of_a_in_HSE06_MHz": -0.08, "axial_b_MHz": {"HSE06": -0.06, "r²SCAN": -0.05, "PBEsol": 0.03}, "principal_values_in_HSE06_MHz": [-2.12, -1.96, -1.91], "axis_of_b_in_HSE06": "0.69 -0.69 -0.23", "quadrupole_coupling_eQVzz/h_MHz": {"HSE06": 1.66, "r²SCAN": 1.31, "PBEsol": 0.96}, "η_in_HSE06": 0.8}, {"nucleus": "¹⁷O", "count": 4, "place_Å": "-0.89 0.89 -4.43", "from_the_nearest_atom_with_the_most_spin_Å": 4.61, "neighbours": "3 Ti at 1.88 to 1.99 Å", "spin_on_each_atom": {"HSE06": 0.002, "r²SCAN": 0.002, "PBEsol": 0.002}, "spin_in_its_sphere_in_HSE06": {"p": 0.001}, "isotropic_a_MHz": {"HSE06": -1.03, "r²SCAN": -1.11, "PBEsol": -1.06}, "core's_part_of_a_in_HSE06_MHz": 0.2, "axial_b_MHz": {"HSE06": -0.44, "r²SCAN": -0.44, "PBEsol": -0.48}, "principal_values_in_HSE06_MHz": [-1.91, -0.65, -0.55], "axis_of_b_in_HSE06": "0.13 -0.13 0.98", "quadrupole_coupling_eQVzz/h_MHz": {"HSE06": 1.64, "r²SCAN": 1.31, "PBEsol": 0.98}, "η_in_HSE06": 0.96}, {"nucleus": "¹⁷O", "count": 4, "place_Å": "-1.40 -1.40 -2.94", "from_the_nearest_atom_with_the_most_spin_Å": 3.55, "neighbours": "3 Ti at 1.94 to 1.98 Å", "spin_on_each_atom": {"HSE06": -0.001, "r²SCAN": -0.001, "PBEsol": -0.001}, "spin_in_its_sphere_in_HSE06": {"p": -0.001}, "isotropic_a_MHz": {"HSE06": 0.48, "r²SCAN": 0.52, "PBEsol": 0.3}, "core's_part_of_a_in_HSE06_MHz": -0.17, "axial_b_MHz": {"HSE06": -0.13, "r²SCAN": -0.1, "PBEsol": -0.12}, "principal_values_in_HSE06_MHz": [0.7, 0.52, 0.23], "axis_of_b_in_HSE06": "0.37 0.37 0.85", "quadrupole_coupling_eQVzz/h_MHz": {"HSE06": 1.86, "r²SCAN": 1.5, "PBEsol": 1.16}, "η_in_HSE06": 0.77}], "agreement_between_methods": {"about": "Each is against HSE06. The overlap is 1 − Σ|s − s′|/Σ(|s| + |s′|) over all atoms, and is 1 where their spins are the same. The counts and the mean are over the shells above that have a principal value of 5 MHz or more in HSE06, and the mean is of the changes' sizes, in the principal value whose axis lies nearest to that of HSE06's largest.", "r²SCAN": {"overlap_of_the_atoms'_spins": 0.96, "shells_with_the_same_sign_of_a": "3 of 3", "same_strongest_shell": true, "mean_change_in_the_largest_principal_value_percent": 14}, "PBEsol": {"overlap_of_the_atoms'_spins": 0.89, "shells_with_the_same_sign_of_a": "2 of 3", "same_strongest_shell": true, "mean_change_in_the_largest_principal_value_percent": 21}}, "host_crystal": {"space_group": "P4_2/mnm", "primitive_cell_Å": ["0.0000 0.0000 2.9532", "4.5962 0.0000 0.0000", "0.0000 4.5962 0.0000"], "supercell_matrix": [[3, 0, 2], [-3, 2, 0], [-3, 0, 2]], "nearest_image_Å": 12.8}, "run_times": ["a rough start in PBEsol or PBEsol+U, an HSE06 relaxation, and the couplings in HSE06 and then in the three other methods, in VASP (144 atoms): 37,897 s on 16 vCPUs (AMD EPYC)."]}